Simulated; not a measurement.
{"formula": "YbCd", "space_group": "Pm-3m", "property": "optical response and colour of a metal", "method": {"name": "r²SCAN", "program": "dft", "known_error": "In our tests on 21 metals, its reflectance near 633 nm missed the measured one by 4 percentage points in the median, but by 19 to 28 in copper, TiN and AuAl₂, and in an earlier test by 38 in VN."}, "notes": ["The spectrum is that of independent particles, without local fields or spin–orbit coupling. The free electrons' damping isn't calculated, but taken as 0.1 eV. The transitions between bands are smeared by 0.1 eV, and their lifetimes, which would smooth peaks and dips, are left out.", "A reflectance is a flat surface's at normal incidence, and the colour is that of its mirror reflection in daylight. They and ε are means over polarisations. The film is free-standing and has that mean ε, and the sunlight is AM1.5G. The sphere is far smaller than the wavelength, and a value for a range is a mean over photon energy. The dip is the lowest clear local minimum from 390 to 750 nm, and its place is only rough.", "Correlation, which makes the electrons of a narrow f band heavier, is left out, so the real plasma energies are probably lower. r²SCAN misplaces the f levels of Yb, so the transitions from or to them are unreliable.", "The lowest plasmon is taken as the first energy at which ε₁ rises through zero with an ε₂ under 2, or under 5 if that zero is sharp. The strongest peak of energy loss can lie far higher.", "The remaining notes are on the crystal's structure and ground state.", "r²SCAN binds trivalent Yb too weakly, by about 0.6 eV for each Yb atom beyond its usual error, and divalent YbCl₂ by 0.4, in our tests against measurement. It also puts Yb's filled 4f levels too high, which narrows the gap of a compound of divalent Yb or closes it."], "caution": "The crystal's structure or ground state is in some doubt; see the notes after the results.", "structure": {"cell": {"a": 3.743}, "sites": [["Yb", "1a", 0, 0, 0], ["Cd", "1b", 0.5, 0.5, 0.5]], "relaxed_in": "r²SCAN", "starting_structure": "a calculated one from the Materials Project"}, "values": {"unscreened_plasma_energy_of_free_electrons_eV": 4.6, "lowest_plasmon_eV": 6.75, "interband_onset_eV": null, "reflectance_percent": {"450 nm": 48, "550 nm": 47, "633 nm": 52, "650 nm": 54}, "permittivity_at_633_nm": {"ε1": -4.0, "ε2": 8.8}, "dip_in_reflectance": {"wavelength_nm": 530, "reflectance_percent": 46}, "interband_ε2": {"0.5 eV": 90, "0.75 eV": 54, "1 eV": 36, "1.25 eV": 16, "1.5 eV": 8.6, "2 eV": 8.8, "3 eV": 11, "5 eV": 3.8}, "plasmonic_quality_−ε1/ε2_at_633_nm": 0.45, "colour_CIELAB": {"L*": 75, "a*": 3, "b*": 0, "C*": 3}, "sunlight_absorbed_by_an_opaque_piece_percent": 34, "daylight_through_a_10_nm_film_percent": 40, "absorption_of_a_small_sphere_in_water_um2_per_um3": {"400 to 700 nm": 25, "700 to 1350 nm": 5.7}, "mean_interband_ε2_from_800_to_2500_nm": 40}, "ground_state": {"method": "r²SCAN", "program": "dft", "energy_above_hull_meV_per_atom": 0, "magnetic_order": "none"}, "notes_on_the_results": {"notes": ["With the transitions between bands, the lowest plasmon lies at 6.75 eV, where the mean ε₁ rises through zero and ε₂, with the free electrons' part, is 1.7.", "Up to 8 eV, the mean ε₂ of the transitions between bands has local peaks of 11 at 2.9 eV and 2.8 at 7.4 eV. It is already over 1 at 0.3 eV, the lowest energy that is looked at, so no onset is given. A clear window, in which it stays under 1 just above the plasmon, is looked for only where the plasmon lies under 5 eV.", "Between 0.5 and 5 eV, a small sphere of it in water absorbs with its most prominent peak at 4.76 eV, where its cross-section for each volume is 130 μm² per μm³ and ε is −2.3 + 3.5i. The sphere's plasmon needs ε₁ near −3.5 and a small ε₂.", "The remaining notes are on the crystal's structure and ground state.", "Spin–orbit coupling takes the ground state's density of states at the Fermi level from 1.05 to 2.10 per eV per atom. So large a change may come from a sharp peak, and is then unreliable."]}, "run_times": {"this_property": ["r²SCAN single point with independent-particle optics (2 atoms, 1,024 k-points, 21 empty bands): 60 s on 4 vCPUs (AMD EPYC)."]}}